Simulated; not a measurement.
{"formula": "Cs2US2Cl4", "space_group": "C2/m", "property": "Bader charges", "method": {"name": "r²SCAN+rVV10, with Bader's analysis of the density", "program": "our DFT code", "known_error": "In our tests on over 100 crystals, our DFT code's and VASP's mean charges of an element differed by 0.01 e in the median, and by about 0.3 e at most, in perchlorates, where our DFT code's match a calculation with all the electrons."}, "notes": ["A Bader charge is not an oxidation state: in a salt it's usually smaller, and in an alloy it also counts how the atoms share the space.", "Our own script averages the atoms' charges, and gives any maximum of the density on a bond between two like atoms of a non-metal or metalloid to those atoms.", "The values leave out spin–orbit coupling.", "The remaining notes are on the crystal's structure and ground state.", "Where empty 5f levels set the gap, that in r²SCAN+rVV10 can be far narrower than a hybrid functional's, and we haven't tested it against measurement.", "With spin–orbit coupling a gap in r²SCAN+rVV10 is usually too narrow, so it needn't be nearer the real one than the gap without."], "values": {"mean_charges_e": {"Cs": 0.87, "U": 2.3, "S": -0.73, "Cl": -0.64}, "mean_basin_volumes_Å3": {"Cs": 36.3, "U": 17.1, "S": 32.6, "Cl": 30.7}}, "structure": {"cell": {"a": 12.558, "b": 7.398, "c": 5.981, "beta": 90.61}, "sites": [["Cs", "4i", 0.3337, 0, 0.7347], ["U", "2a", 0, 0, 0], ["S", "4i", 0.153, 0, 0.2305], ["Cl", "8j", 0.0853, 0.2535, 0.7595]], "relaxed_in": "r²SCAN+rVV10", "starting_structure": "a calculated one, made by putting other elements into a structure from the Materials Project or the Crystallography Open Database and relaxing it with the learned potential PET-OMat"}, "ground_state": {"method": "r²SCAN+rVV10", "program": "our DFT code", "energy_above_hull_meV_per_atom": 103, "magnetic_order": "none"}, "run_times": {"this_property": ["Our DFT code, r²SCAN+rVV10 single point with Bader charges (9 atoms, 150 k-points): 45 s on 4 vCPUs (Intel Xeon)."]}}